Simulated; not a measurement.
{"step": "Mo((CH3)3CN)2(N(CH3)2)2* → Mo((CH3)3CN)(N(CH3)2)2* + (CH3)3CN*", "covered_by": "NH*, 15 in the cell, or 9.0 a nm²", "face": "Mo(321)", "about": "Part of a network of reactions for the thermal atomic layer deposition of Mo on itself. The slab was cut from the crystal at rev-vdW-DF2's lattice (a = 3.149 Å), and is 8.2 Å thick, with its lowest 45% of atoms held. It has narrow (110) terraces, between close-packed steps. In rev-vdW-DF2's tests of this slab with Cl, CO and an adatom, a finer k-mesh than the energies' moved an energy of adsorption by up to 0.02 eV (0.9%), a wider cell (where the site was the same) by 0.010 eV (0.5%), and more held layers by 0.007 eV (0.4%), where the percentages are of those energies' mean size.", "method": "Plane-wave PAW DFT in our DFT code. rev-vdW-DF2 made the structures and vibrations, from starts that learned potentials proposed, and r²SCAN+rVV10, optB88-vdW and RPBE are single points on those structures. optB88-vdW is close kin to rev-vdW-DF2, so their agreement shows little. RPBE has no dispersion, so it binds large fragments too weakly, to the slab and to each other. A star marks what is adsorbed. Energies are electronic, with no zero-point energy unless they say so. PET-MAD ran with D3 dispersion. The slab is Mo99, with its lowest 45 atoms held, in a cell of 1.67 nm² by 30 Å, with a dipole correction. Its k-mesh is 2×2 shifted for structures and 2×2 shifted for energies, which are extrapolated from a Gaussian smearing of 0.2 eV. Each energy had a search for lower electronic states. rev-vdW-DF2's also tested for a magnet, and the other methods have spin only where it found one. In a bond or a structure the slab's atoms are marked (s) and the layer's (l), and z is from the slab's highest atom under the layer alone. Atoms count as bonded within 1.22 times the sum of their covalent radii plus 0.1 Å, and hollows of different stacking aren't told apart. Wavenumbers are with the slab held still, so by the reduced mass the stretch of a bond to one of its atoms is too low, by up to about half where that atom is much the lighter. The layer is held still too, so the stretch of a heavy atom's bond to one of its light atoms can be several times too low. The layer's copies are spectators, and whatever the equation names is added to them. Every structure has that same count, which stay whole on the slab but are arranged anew, and its energy is taken against the layer alone, as its own search arranged it, which needn't be the lowest way. What is added can squeeze the spectators into the rest of a small cell, which can cost more than on a wide face at this coverage. Only a metal atom that is added, bare or in a complex, may bond to spectators, and not if one of its ligands is their like. Any other bond to one counts as another species, and so as another step. Whether such a layer would form, or last at a process's temperature, isn't tested here. Each reactant and product is at its lowest found, in a cell of its own with the whole layer. But Mo((CH3)3CN)2(N(CH3)2)2* was sought by landing the free molecule, so a lower form may lie behind a barrier. A path may pass through such a form, and the values still count from the given one.", "the_layer_alone_in_rev-vdW-DF2": {"copies_by_their_bonds": {"N to 3 Mo": 15}}, "search": "The learned potential PET-MAD began 36 scans and 80 guesses with the bonds half made, tried tops in 144 further arrangements of the spectators, and refined the lowest. Another search began from a low pose of Mo((CH3)3CN)2(N(CH3)2)2* that DFT had relaxed, and DFT also tried pulling that apart. DFT tried only the lowest few paths, and a lower one may exist. Moves between sites, of the spectators too, are taken to be faster than the step.", "known_errors": ["Against 15 barriers of small molecules on Ru, Rh, Ir and NiAl, derived from measurements (three are those of functionals that match molecular beams, one of them RPBE), the mean absolute error was 0.41 eV (46% of the mean size) in rev-vdW-DF2, 0.50 (55%) in r²SCAN+rVV10, 0.35 (39%) in optB88-vdW and 0.16 (18%) in RPBE. On average rev-vdW-DF2 put the 7 from the gas 0.56 eV (77%) too low, the 5 splittings on the surface 0.29 eV (31%) too low and the 3 recombinations 0.28 eV (22%) too high. In rev-vdW-DF2, 29 differences between them of over 0.2 eV (0.87 on average) were 58% off, and 86% had the right sign. So rev-vdW-DF2 missed our pass mark (0.2 eV and 25%, with differences under 50% off and 85% right in sign). RPBE met it. Trends between faces are barely tested. No measured case had a halogen, a precursor or a large ligand, or was on Mo or a silicide.", "In all 26 whole reactions that were checked against tabulated enthalpies (of metal halides, carbonyls and RuO₄), all four methods put the way from the gaseous precursor to the film too far uphill, by a mean 1.6 to 1.9 eV a molecule (47% to 57% of the mean size). Their spread doesn't show this error, and how it's shared among the steps is unknown.", "That check is of clean faces. Among spectators only two values were checked, water's binding among O on Ru and CO's barrier to burning among O on Rh (with 0.44 of a layer, against the measured 0.5), and the mean absolute error was 0.18 eV (20% of the mean size) in rev-vdW-DF2, 0.33 (37%) in r²SCAN+rVV10, 0.18 (21%) in optB88-vdW and 0.27 (30%) in RPBE. These are too few for a pass.", "A lower arrangement may exist. A fragment that is no step's reactant has seldom had such a start.", "Of 161 random states and tops on covered faces, a search twice as long from another seed found one lower by over 0.1 eV for 29 (18%), by 1.12 eV at most, and only a higher one for 25. It found one for 1 of the 2 that had none.", "In 14 random cases with no spin in the narrower cells, VASP's r²SCAN+rVV10 gave the saddles' heights over their two ends within 0.008 eV of this program's on average (1.0% of their mean size), and 0.04 eV at worst."], "outcome": "The top is a saddle that was converged on DFT's forces, with a negative curvature along its mode. DFT relaxations from its two sides gave the structures before and after it. Those could stop at 0.05 eV/Å, so either may be a shelf and no true minimum. It's the highest point of a path of several stages, not all of which DFT followed.", "top_above_the_reactants_eV": {"covered": {"rev-vdW-DF2": 2.46, "r²SCAN+rVV10": 2.47, "optB88-vdW": 2.56, "RPBE": 3.19, "range": "0.73 eV, 27% of their mean size (0.10 eV without RPBE)"}}, "top_above_the_free_molecule_eV": {"covered": {"rev-vdW-DF2": 0.39, "r²SCAN+rVV10": -0.02, "optB88-vdW": 0.18, "RPBE": 4.04, "range": "4.06 eV, 351% of their mean size (0.41 eV without RPBE)", "signs": "too near zero to tell"}}, "rates": {"about": "By transition-state theory, at kT/h over the highest in free energy of the top and the two sides, with no tunnelling, diffusion or count of equivalent paths. Where two fragments meet, a constant is per site, and is to be multiplied by both coverages. The adsorbate's atoms vibrate harmonically on a rigid slab, with imaginary modes and those under 50 cm⁻¹ raised to that, which understates the entropy of what is loosely bound. They leave out the layer's own vibrations and the entropy of its arrangements. The products apart have no energy here, so no rise to them is counted.", "°C": [200, 300, 400], "forward": {"rev-vdW-DF2_zero_point_change_to_the_top_eV": -0.08, "rev-vdW-DF2_prefactor_over_the_top_at_300_°C_per_s": "1.7e+12", "log10_rate_constant_per_s": {"rev-vdW-DF2": [-13.1, -8.7, -5.5], "r²SCAN+rVV10": [-13.2, -8.8, -5.6], "optB88-vdW": [-14.2, -9.6, -6.3], "RPBE": [-20.9, -15.1, -11.0], "range": [7.8, 6.4, 5.5], "range_without_RPBE": [1.1, 0.9, 0.8]}}, "from_the_gas": {"about": "Of an ideal gas that is trapped at every collision, and then either leaves or takes this step, on 15 sites a nm². It assumes a free way to where the path begins, which may be a ready hole in the layer, so the real chance may be orders of magnitude lower.", "collisions_per_site_and_s_at_10_Pa": [4500.0, 4100.0, 3700.0], "log10_chance_per_collision_if_the_way_in_is_free": {"rev-vdW-DF2": [-15.1, -14.3, -13.7], "r²SCAN+rVV10": [-10.7, -10.7, -10.6], "optB88-vdW": [-12.9, -12.4, -12.1], "RPBE": [-54.0, -46.4, -41.0], "range": [43.3, 35.7, 30.4], "range_without_RPBE": [4.4, 3.6, 3.1]}}}, "in_rev-vdW-DF2": {"apart": {"Mo((CH3)3CN)2(N(CH3)2)2*": "Mo to 2 Mo; N to 1 Mo (×2)"}, "along_the_path": {"before": {"eV_against_the_top_on_the_structures_mesh": -0.86, "parting_Mo1–N15_Å": 1.91, "bonded": "Mo to 2 Mo; N to 1 Mo (×2); Mo to a spectator's N"}, "top": {"eV_against_the_top_on_the_structures_mesh": 0.0, "parting_Mo1–N15_Å": 2.75, "bonded": "Mo to 2 Mo; N to 2 Mo; N to 1 Mo; Mo to a spectator's N"}, "after": {"eV_against_the_top_on_the_structures_mesh": -1.98, "parting_Mo1–N15_Å": 4.72, "bonded": "Mo to 2 Mo; N to 2 Mo; N to 1 Mo; Mo to a spectator's N (×2)"}}, "at_the_top": {"bonds_to_the_slab_Å": {"Mo1–Mo(s)": [2.92, 3.11], "N15–Mo(s)": [1.95, 2.43], "N43–Mo(s)": [2.29]}, "own_bonds_Å": {"C2–C6": 1.53, "C6–C7": 1.54, "C6–C11": 1.55, "C6–N15": 1.49, "C16–C20": 1.55, "C20–C21": 1.54, "C20–C25": 1.54, "Mo1–N29": 1.78, "C20–N29": 1.45, "Mo1–N34": 2.06, "C30–N34": 1.45, "N34–C35": 1.45, "Mo1–N43": 2.06, "C39–N43": 1.47, "N43–C44": 1.47}, "bader_charge_e": -0.8, "bader_charges_e": {"Mo1": 1.68, "C2": 0.02, "C6": 0.36, "C7": 0.01, "C11": -0.0, "N15": -1.15, "C16": 0.03, "C20": 0.4, "C21": 0.03, "C25": 0.03, "N29": -1.03, "C30": 0.31, "N34": -1.03, "C35": 0.34, "C39": 0.32, "N43": -1.05, "C44": 0.25}, "work_function_eV": {"the_layer_alone": 3.01, "with_it": 2.91}, "moment_of_the_cell_μB": 0.22, "wavenumbers_cm-1": "236i 45 60 66 77 84 90 96 106 116 130 146 158 166 168 180 187 199 203 210 228 241 243 252 256 265 270 280 283 296 298 308 323 341 352 369 372 391 399 412 469 477 485 498 512 540 542 547 552 777 784 886 888 890 891 902 907 920 927 947 998 1005 1007 1009 1013 1027 1042 1053 1088 1093 1097 1113 1137 1138 1175 1175 1180 1182 1188 1191 1198 1331 1335 1337 1339 1355 1366 1371 1373 1381 1396 1400 1403 1410 1411 1412 1418 1419 1424 1427 1427 1429 1433 1435 1437 1441 1446 1447 1452 1461 1465 2776 2807 2815 2847 2868 2894 2898 2899 2903 2912 2926 2940 2945 2950 2956 2967 2967 2985 2987 2987 3006 3006 3008 3009 3016 3019 3037 3046 3048 3049", "to_the_nearest_spectators_Å": ["Mo1–N(l) 2.30", "H10–H(l) 1.90", "H40–H(l) 1.95", "H46–H(l) 2.07"]}}, "notes": ["In RPBE the reactant lies above the free molecule at this structure, so barriers and rates from that state mean little there."], "doubts": ["Some of these results are doubtful; see the notes after them."], "notes_on_the_results": {"doubts": ["On PET-MAD 9 of 56 starts of Mo((CH3)3CN)2(N(CH3)2)2* broke up, so it may split where it reaches the slab, as most of those starts put it in a ready hole in the layer. Its state is only the lowest that stayed whole.", "In rev-vdW-DF2 3 of 7 starts of Mo((CH3)3CN)2(N(CH3)2)2* on the clean face didn't stay as they were. The lowest of those became Mo((CH3)3CN)2(N(CH3)2)* + N(CH3)2*, 1.67 eV below the given state, which may be short-lived."]}, "run_times": ["a search for a fragment's layers with the learned potential PET-MAD (171 atoms): 4,834 s on 16 vCPUs (Intel Xeon).", "anneals by molecular dynamics, and relaxations with a learned potential, and not DFT (129 atoms): 99 s on one shared H100.", "relaxations with a learned potential, and not DFT (129 atoms): 1 s on one shared H100.", "rev-vdW-DF2 relaxation of a slab in our DFT code, 5 runs (129 atoms): 117 to 256 s each on 16 vCPUs (AMD EPYC, Intel Xeon).", "rev-vdW-DF2 single point on a slab in our DFT code, with a search for lower electronic states, 4 runs (129 to 176 atoms): 97 to 1,623 s each on 16 vCPUs (AMD EPYC, Intel Xeon).", "a search for a fragment's poses with the learned potential PET-MAD (146 atoms): 4,624 s on 16 vCPUs (Intel Xeon).", "a search for a step's saddles with the learned potential PET-MAD, 3 runs (146 to 176 atoms): 1,577 to 9,164 s each on 16 vCPUs (AMD EPYC, Intel Xeon).", "a search for a fragment's poses among spectators with the learned potential PET-MAD (176 atoms): 1,140 s on 16 vCPUs (AMD EPYC).", "rev-vdW-DF2 search for a saddle and its ends in our DFT code, with the learned potential PET-MAD choosing the steps, 3 runs (176 atoms): 3,086 to 38,928 s each on 16 vCPUs (AMD EPYC, Intel Xeon).", "r²SCAN+rVV10 single point on a slab in our DFT code, with a search for lower electronic states, 2 runs (129 to 176 atoms): 598 to 4,830 s each on 16 vCPUs (Intel Xeon).", "optB88-vdW single point on a slab in our DFT code, with a search for lower electronic states, 2 runs (129 to 176 atoms): 99 to 2,078 s each on 16 vCPUs (Intel Xeon).", "RPBE single point on a slab in our DFT code, with a search for lower electronic states, 2 runs (129 to 176 atoms): 129 to 735 s each on 16 vCPUs (AMD EPYC, Intel Xeon).", "rev-vdW-DF2 force constants of an adsorbate by finite differences in our DFT code, 8 runs (176 atoms): 3,577 to 8,243 s each on 16 vCPUs (AMD EPYC, Intel Xeon)."]}